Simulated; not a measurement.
{"formula": "KCl", "space_group": "Fm-3m", "property": "sound speeds, the Debye temperature, and rough estimates of the thermal conductivity", "method": {"name": "Christoffel's equation for sound, starting from the crystal as relaxed in rVV10", "program": "VASP 6.6.1", "run_in": "rVV10", "by_quantity": ["Debye temperature, longitudinal speed of sound, transverse speed of sound: rVV10, from the elastic constants"], "in_general": "The elastic constants, from strained cells in the ground state's own method, give the speeds and the Debye temperature. Cahill's model gives the conductivity of a glass, and Slack's formula a rough one for the crystal, with no scattering calculated and the anharmonicity guessed from Poisson's ratio. In our test on 51 measured crystals, with r²SCAN's elastic constants, Slack's was typically off by a factor of 2.6, either way. The ground state's own program gives the stresses. Our own scripts fit the elastic constants to them, and apply the published formulas."}, "values": {"longitudinal_sound_speed_of_a_polycrystal_in_km/s": 4.18, "shear_sound_speed_of_a_polycrystal_in_km/s": 2.3, "Debye_mean_of_the_sound_speeds_in_km/s": 2.44, "highest_sound_speed_in_any_direction_in_km/s": 5.07, "lowest_sound_speed_in_any_direction_in_km/s": 1.73, "acoustic_impedance_of_a_polycrystal_in_MRayl": 8.5, "Debye_temperature_from_the_elastic_constants_in_K": 233, "least_lattice_thermal_conductivity_at_300_K_by_Cahill's_model_in_W/(m_K)": 0.48, "lattice_thermal_conductivity_at_300_K_by_Slack's_formula_in_W/(m_K)": 3.5}, "structure": {"cell": {"a": 6.237}, "sites": [["K", "4a", 0, 0, 0], ["Cl", "4b", 0.5, 0.5, 0.5]], "relaxed_in": "rVV10", "starting_structure": "a measured one from the Crystallography Open Database"}, "notes_on_the_results": {"notes": ["Sound, from the elastic constants by VASP's rVV10: in a polycrystal 4.18 km/s lengthwise and 2.30 in shear, from a bulk modulus of 21.3 GPa, a shear modulus of 10.8 GPa and a density of 2.04 g/cm³. Its acoustic impedance is 8.5 MRayl.", "The three waves' speeds in km/s are 5.07, 1.73 and 1.73 along a. Over all directions they range from 1.73 to 5.07.", "Debye temperature: 233 K, from a mean speed of 2.44 km/s, which is over the single crystal's directions and weights the slowest waves most.", "Cahill's model gives 0.48 W/(m K) at 300 K for the conductivity that its lattice would have as a glass, which is roughly the least that it could have.", "Slack's formula gives 3.5 W/(m K) at 300 K, for 2 atoms in the primitive cell and a Grüneisen parameter of 1.67, which is only guessed from Poisson's ratio, 0.28. No scattering of phonons was calculated."]}, "run_times": {"this_calculation": ["The learned potential PET-OMat, finite-difference Hessian to precondition DFT's relaxation, 2 runs (2 atoms): 1 s each on 4 vCPUs (AMD EPYC).", "VASP, rVV10 relaxation in a fixed cell for the elastic constants, 2 runs (2 atoms, 7×7×7 k-mesh, 1 step): 24 to 27 s each on 16 vCPUs (Intel Xeon).", "Together these used 14 vCPU-minutes."]}}